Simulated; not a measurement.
{"formula": "LiNb3O8", "space_group": "P2_1/c", "property": "effective masses", "method": {"name": "r²SCAN without spin–orbit coupling or phonons, as the bare bands' conductivity masses, averaged over each edge's carriers at 300 K", "program": "The DFT code and BoltzTraP2 26.3.1"}, "notes": ["A carrier's mass is the harmonic mean over directions.", "The distance to the next band is the least at one k-point, among the states within 0.1 eV of the edge.", "Coordinates of k are in the reciprocal axes of the conventional cell.", "The remaining notes are on the crystal's structure and ground state.", "In a wide-gap oxide of Ti, V, Nb, Ta, Mo or W, the gap in r²SCAN is typically 0 to 15% below the measured edge of absorption, by our tests."], "caution": "Some of these results are doubtful; see the notes after them.", "values": {"electron_mass_mₑ": 4.5, "electron_masses_by_direction_mₑ": {"at 11° from a": 2.6, "at 11° from the normal to the ab plane": 4.6, "along b": 14}, "electron_density_of_states_mass_mₑ": 5.9, "effective_density_of_conduction_states_at_300_K_per_cm3": 3.6e+20, "conduction_bottom_at": "near k = (0, 0.28, 0)", "distance_to_the_next_conduction_band_eV": 0.0, "hole_mass_mₑ": 4.9, "hole_masses_by_direction_mₑ": {"at 5° from the normal to the ab plane": 3.4, "along b": 4.2, "at 5° from a": 13}, "hole_density_of_states_mass_mₑ": 5.6, "effective_density_of_valence_states_at_300_K_per_cm3": 3.3e+20, "valence_top_at": "zone-boundary point k = (0.5, 0, 0)", "distance_to_the_next_valence_band_eV": 0.0}, "structure": {"cell": {"a": 7.492, "b": 5.025, "c": 15.326, "beta": 107.31}, "sites": [["Li", "4e", 0.2395, 0.2426, 0.0794], ["Nb", "4e", 0.0189, 0.7417, 0.1648], ["Nb", "4e", 0.2516, 0.7453, 0.4257], ["Nb", "4e", 0.4912, 0.2336, 0.3314], ["O", "4e", 0.0003, 0.0626, 0.0986], ["O", "4e", 0.085, 0.584, 0.7838], ["O", "4e", 0.1479, 0.0668, 0.451], ["O", "4e", 0.2364, 0.5975, 0.155], ["O", "4e", 0.2789, 0.0813, 0.8451], ["O", "4e", 0.3527, 0.6032, 0.5395], ["O", "4e", 0.4143, 0.068, 0.2177], ["O", "4e", 0.4612, 0.578, 0.8994]], "relaxed_in": "r²SCAN", "starting_structure": "a measured one from the Crystallography Open Database"}, "ground_state": {"method": "r²SCAN", "program": "dft", "energy_above_hull_meV_per_atom": 0, "magnetic_order": "none"}, "notes_on_the_results": {"on_the_method": {"known_error": "We have no test on bands as narrow as its electrons' and holes', whose masses depend strongly on the functional, and whose real carriers often hop as small polarons."}}, "run_times": {"this_property": ["r²SCAN single point with band energies, 7 runs (48 atoms, 18 k-points): from 8 s (bands at 1 k-point) to 3.2 min (bands at 320 k-points) on 16 vCPUs (AMD EPYC), summing to 11 min.", "BoltzTraP2, band interpolation and Boltzmann transport (48 atoms, 19 bands, 433 irreducible k-points): 23 s on 4 vCPUs (AMD EPYC).", "Together these used 3.0 vCPU-hours."]}}